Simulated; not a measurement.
{"formula": "AgMoCl4", "space_group": "C2/c", "property": "refractive index and optical absorption", "method": {"name": "r²SCAN+U+rVV10 by independent particles, moved to HSE06's gap, without excitons, local fields, phonons or spin–orbit coupling", "program": "dft", "known_error": "We have no test on magnets, and in our tests on 54 other crystals with direct gaps over 1.2 eV, it missed the refractive index measured below the gap by 3% on average."}, "notes": ["In a magnet one shift for all transitions is crude, and those within an ion's own shell, which colour many such crystals, are missing. Local fields would lower the index and the absorption most for light polarised perpendicular to its layers. In our tests on four layered semiconductors, that index less the one within the layers was 0.2 to 0.6 too high, so a large birefringence may be half the real one, and a small one many times too small or of the wrong sign.", "The onsets share the error of HSE06's gap. In our one test on a magnet of a 4d or 5d metal HSE06's gap was about 2 eV wider than the measured one, and in 44 magnetic insulators of 3d metals it missed by 0.7 eV on average.", "The remaining notes are on the crystal's structure and ground state.", "r²SCAN+U+rVV10 can choose the wrong magnetic order, or give one to a crystal that really has none."], "caution": "The crystal's structure or ground state is in some doubt; see the notes after the results.", "structure": {"cell": {"a": 12.422, "b": 7.933, "c": 6.347, "beta": 111.24}, "sites": [["Ag", "4e", 0, 0.1014, 0.25], ["Mo", "4e", 0, 0.6194, 0.25], ["Cl", "8f", 0.1214, 0.1634, 0.9945], ["Cl", "8f", 0.1211, 0.3968, 0.5122]], "relaxed_in": "r²SCAN+U+rVV10 (U = 2.7 eV on Mo)", "starting_structure": "a calculated one from the Alexandria database"}, "values": {"refractive_index_at_long_wavelengths": 2.0, "electronic_permittivity": 4.02, "refractive_index_at_589_nm": 2.07, "refractive_index_at_589_nm_by_polarisation": {"nearly perpendicular to the bc plane": 2.0, "at 7° from c": 2.11, "nearly perpendicular to the ac plane": 2.11}, "birefringence_at_long_wavelengths": 0.089, "birefringence_at_589_nm": 0.112, "abbe_number": 19, "onset_of_direct_absorption_at_1_per_μm_eV": 3.18, "onset_above_band_gap_eV": 0.11, "onset_of_direct_absorption_at_10_per_μm_eV": 4.62, "direct_absorption_at_589_nm_per_μm": 0, "efficiency_of_an_ideal_solar_cell_0.5_μm_thick_by_direct_absorption_percent": 2.9}, "ground_state": {"method": "r²SCAN+U+rVV10", "program": "dft", "energy_above_hull_meV_per_atom": 24, "magnetic_order": "antiferromagnetic"}, "notes_on_the_results": {"notes": ["Every transition is moved up by 0.16 eV, which makes the least direct gap 3.10 eV, as in HSE06. The band gap in HSE06 is 3.07 eV, and without phonons nothing is absorbed between the two.", "The transition across r²SCAN+U+rVV10's least direct gap is weak: its Kane energy 2|p|²/m is 0.01 eV, as a mean over polarisations. The first transition at that point whose mean Kane energy is 1 eV or more lies 2.78 eV higher.", "Some polarisation reaches 1 per μm at 3.16 eV, and at 3.34 eV all of them do, a spread of 0.18 eV. The first polarisation lies at 38° from b and the last nearly perpendicular to the bc plane, 83° apart.", "Up to 10 eV, the mean ε₂, smoothed by 0.1 eV, has peaks of 1.9 at 4.9 eV and 4.7 at 6.0 eV.", "Sunlight (AM1.5G) offers 1.5 mA/cm² above the band gap of 3.07 eV, of which a film 500 nm thick on a mirror, with no reflection at its front, absorbs 1.1. With only the radiative loss of a perfect absorber with that gap, a film's efficiency would be 2.9%.", "The remaining notes are on the crystal's structure and ground state.", "A U works against bonds between atoms of Mo or W, and favours moments in their place. In this crystal, atoms of Mo or W have moments, and their polyhedra share edges or faces. Not all such neighbours really bond. But if these do, their moments, their couplings and the gap may be false, and a form with shorter bonds may be more stable.", "The gap in r²SCAN+U+rVV10 may be too narrow, but a U on Mo or W can also open a gap in a crystal that is really a metal."]}, "run_times": {"this_property": ["HSE06 single point with band energies (24 atoms, 18 k-points, bands at 9 k-points, spin-polarised): 42 s on 32 vCPUs (AMD EPYC).", "PBEsol+U single point (24 atoms, 6 k-points, spin-polarised): 15 s on 4 vCPUs (Intel Xeon).", "HSE06 single point (24 atoms, 18 k-points, spin-polarised): 22 s on 32 vCPUs (AMD EPYC).", "r²SCAN+U+rVV10 single point with independent-particle optics (24 atoms, 96 k-points, 48-point k-mesh for the optics, 249 bands, k·p interpolation between the k-points, spin-polarised): 89 s on 16 vCPUs (AMD EPYC).", "r²SCAN+U+rVV10 single point with independent-particle optics (24 atoms, 96 k-points, 1 k-point for the optics, 68 empty bands, spin-polarised): 44 s on 16 vCPUs (AMD EPYC).", "Together these used 71 vCPU-minutes."]}}